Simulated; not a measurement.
{"series": "The resistance that guests add to the Σ11 (332)[1-10] symmetric tilt boundary of Al (fcc)", "what_changes": "the guest", "about": "These values are gathered from the members' own records, and the series may have further members that aren't given here. A pair of members is compared in the methods that have both. The methods disagree on it if two put it in opposite orders, each by more than any stated margin, and it's otherwise too close to tell if one is within that margin. Signs are counted likewise. A percentage is null where the mean size is within the margin. Agreement between methods doesn't show that they're right.", "quantities": [{"quantity": "the added specific resistance at 0.89 guests per nm², in fΩ m²", "methods_and_checks": ["Landauer transmission from plane-wave DFT, in r²SCAN, PBEsol and LAK (the meta-GGA of Lebeda, Aschebrock and Kümmel), across one flat, ordered boundary that r²SCAN relaxed from potentials' proposals. The resistance leaves out the perfect crystals' ballistic one. We found no usable measurement of what a known amount of an impurity adds to a boundary's resistance. On elemental metals' clean boundaries this method missed its lab check, as in earlier studies, since real polycrystals resisted up to several times as much. The guests are an ordered array, relaxed from the lowest site that a dilute search found."], "members": [{"member": "Mg", "note": "The clean boundary has 0.367 fΩ m² in r²SCAN. In r²SCAN and PBEsol and LAK this cell or the clean one lacks the second, refined self-consistent run, so their difference is less sure.", "r²SCAN": -0.002, "PBEsol": 0.002, "LAK": -0.003}, {"member": "Si", "note": "The clean boundary has 0.367 fΩ m² in r²SCAN. In r²SCAN and PBEsol and LAK this cell or the clean one lacks the second, refined self-consistent run, so their difference is less sure.", "r²SCAN": -0.004, "PBEsol": -0.001, "LAK": -0.003}, {"member": "Ti", "note": "The clean boundary has 0.367 fΩ m² in r²SCAN. In r²SCAN and PBEsol and LAK this cell or the clean one lacks the second, refined self-consistent run, so their difference is less sure.", "r²SCAN": 0.09, "PBEsol": 0.087, "LAK": 0.09}], "agreement": {"margin": 0.011, "all methods": {"on_each_member's_sign": {"agree": 1, "disagree": 0, "too_close_to_tell": 2}, "on_each_pair's_order": {"agree": 2, "disagree": 0, "too_close_to_tell": 1}}, "PBEsol against r²SCAN": {"on_each_member's_sign": {"agree": 1, "disagree": 0, "too_close_to_tell": 2}, "on_each_pair's_order": {"agree": 2, "disagree": 0, "too_close_to_tell": 1}, "mean_difference": 0.00133, "mean_absolute_difference_as_percent_of_the_mean_size": 10.4, "mean_absolute_difference_in_changes_between_members_as_percent_of_their_mean_size": 7.4}, "LAK against r²SCAN": {"on_each_member's_sign": {"agree": 1, "disagree": 0, "too_close_to_tell": 2}, "on_each_pair's_order": {"agree": 2, "disagree": 0, "too_close_to_tell": 1}, "mean_difference": 0.0, "mean_absolute_difference_as_percent_of_the_mean_size": 2.1, "mean_absolute_difference_in_changes_between_members_as_percent_of_their_mean_size": 2.1}}}, {"quantity": "the added specific resistance at 2.67 guests per nm², in fΩ m²", "methods_and_checks": ["Landauer transmission from plane-wave DFT, in r²SCAN, PBEsol and LAK (the meta-GGA of Lebeda, Aschebrock and Kümmel), across one flat, ordered boundary that r²SCAN relaxed from potentials' proposals. The resistance leaves out the perfect crystals' ballistic one. We found no usable measurement of what a known amount of an impurity adds to a boundary's resistance. On elemental metals' clean boundaries this method missed its lab check, as in earlier studies, since real polycrystals resisted up to several times as much. The guests are an ordered array, relaxed from the lowest site that a dilute search found."], "members": [{"member": "Mg", "note": "The clean boundary has 0.367 fΩ m² in r²SCAN. In r²SCAN and PBEsol and LAK this cell or the clean one lacks the second, refined self-consistent run, so their difference is less sure.", "r²SCAN": 0.002, "PBEsol": 0.008, "LAK": 0.001}, {"member": "Si", "note": "The clean boundary has 0.367 fΩ m² in r²SCAN. In r²SCAN and PBEsol and LAK this cell or the clean one lacks the second, refined self-consistent run, so their difference is less sure.", "r²SCAN": -0.016, "PBEsol": -0.012, "LAK": -0.016}, {"member": "Ti", "note": "The clean boundary has 0.367 fΩ m² in r²SCAN. In r²SCAN and PBEsol and LAK this cell or the clean one lacks the second, refined self-consistent run, so their difference is less sure.", "r²SCAN": 0.238, "PBEsol": 0.233, "LAK": 0.239}], "agreement": {"margin": 0.011, "all methods": {"on_each_member's_sign": {"agree": 2, "disagree": 0, "too_close_to_tell": 1}, "on_each_pair's_order": {"agree": 3, "disagree": 0}}, "PBEsol against r²SCAN": {"on_each_member's_sign": {"agree": 2, "disagree": 0, "too_close_to_tell": 1}, "on_each_pair's_order": {"agree": 3, "disagree": 0}, "mean_difference": 0.00167, "mean_absolute_difference_as_percent_of_the_mean_size": 5.9, "mean_absolute_difference_in_changes_between_members_as_percent_of_their_mean_size": 4.3}, "LAK against r²SCAN": {"on_each_member's_sign": {"agree": 2, "disagree": 0, "too_close_to_tell": 1}, "on_each_pair's_order": {"agree": 3, "disagree": 0}, "mean_difference": 0.0, "mean_absolute_difference_as_percent_of_the_mean_size": 0.8, "mean_absolute_difference_in_changes_between_members_as_percent_of_their_mean_size": 0.8}}}]}